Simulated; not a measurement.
{"material": "amorphous Zn₀.₉Zr₀.₁O₁.₁ on 4H-SiC", "family": "amorphous insulators on GaN and silicon carbide", "design": {"channel": "4H-SiC", "host": "Zn", "guest": "Zr", "share": 0.1, "nitrogen": 0}, "what": "one periodic stack of amorphous Zn₀.₉Zr₀.₁O₁.₁ and 4H-SiC(0001), with two interfaces", "formula": "Zn54Zr6C120H24O78Si120", "method": "Quenched from the melt with the learned potential PET-MAD, and partly relaxed in r²SCAN with the channel's inner planes held. The barriers use this stack's line-up, HSE06 edges for the channel, and dielectric-dependent PBE0 edges for the vibrating glass. The channel is two mirrored halves, whose backs are capped with hydrogen and face each other across a gap.", "check_against_measurements": {"summary": "Barriers for holes were compared with 18 photoemission values from three groups, mostly of simple oxides on GaN. A change of insulator within one group's values was 0.63 eV off, against 1.03 eV for predicting no change, but among the metal oxides alone it was hardly better than predicting no change. Barriers for electrons failed the same check (1.6 eV off, no better than no change), and oxynitrides, the interface's own dipole and the other properties are unchecked.", "properties": {"barrier for holes": {"bar": "missed, with an error in a change of 0.63 eV, where 0.5 was allowed and predicting no change gives 1.03", "least_change_taken_as_resolved": "0.65 eV"}}, "failed": {"barrier for electrons": "an error in a change of 1.63 eV, against a bar of 0.50 and 1.60 for predicting no change"}}, "known_limit": "Against 12 measured cases on GaN and SiC, ten of this method's conduction edges were within about 0.8 eV, as often high as low. MgO's was about 3 eV too low, and that of an oxide of Al and Ti 1.5 eV too high. So a change in the barrier for electrons between insulators was no better than predicting none.", "caveats": ["By our own rule, a cell is partly crystallised if its cations' strongest Bragg peak is over half a perfect crystal's. Glassy ones have 0.15 to 0.4 of it, and some lie between.", "The hybrid's gaps of these glasses can miss those of real films by about 2 eV either way. Silica's is 9.9 eV against a measured 8.9 (Afanas'ev and Stesmans, 2000), and MgO's barriers on GaN are 2.3 eV for holes and 0.1 for electrons, against a measured 1.2 and 2.8 (Supardan and colleagues, 2019)."], "quench_ps": 14.7, "partly_crystallised": false, "strongest_bragg_peak_of_the_cations": 0.286, "barriers_ev": {"electrons": -1.178, "holes": 1.361}, "r2scan_gap_at_one_k_point_ev": 1.765, "largest_force_left_ev_angstrom": 0.061, "structure_from_learned_potential": {"lattice_angstrom": [[9.228, 5.328, 0.0], [-9.228, 5.328, 0.0], [0.0, 0.0, 47.086]], "sites_fractional": [["Si", 0.0015, 0.5026, 0.5818], ["Si", 0.1635, 0.8347, 0.5834], ["Si", 0.9998, 0.0027, 0.583], ["Si", 0.1666, 0.3357, 0.5823], ["Si", 0.3342, 0.6708, 0.5814], ["Si", 0.334, 0.1684, 0.5829], ["Si", 0.5005, 0.5038, 0.5817], ["Si", 0.6656, 0.8352, 0.5817], ["Si", 0.5016, 0.0041, 0.5817], ["Si", 0.6669, 0.3366, 0.5822], ["Si", 0.8321, 0.669, 0.5816], ["Si", 0.8349, 0.1709, 0.5827], ["C", 0.1668, 0.6698, 0.5688], ["C", 0.3324, 0.0012, 0.5694], ["C", 0.1669, 0.1685, 0.5693], ["C", 0.3331, 0.5023, 0.5688], ["C", 0.5007, 0.8368, 0.5682], ["C", 0.5001, 0.3357, 0.569], ["C", 0.6664, 0.6692, 0.5682], ["C", 0.8334, 0.0028, 0.5694], ["C", 0.6684, 0.1708, 0.5689], ["C", 0.8338, 0.5026, 0.5689], ["C", 0.9987, 0.8361, 0.5691], ["C", 0.0008, 0.3356, 0.5687], ["Si", 0.1666, 0.6674, 0.5287], ["Si", 0.3328, 1.0, 0.529], ["Si", 0.1666, 0.1668, 0.529], ["Si", 0.3331, 0.5001, 0.5286], ["Si", 0.5001, 0.8339, 0.5284], ["Si", 0.4999, 0.3335, 0.5288], ["Si", 0.6666, 0.6671, 0.5284], ["Si", 0.8335, 0.0005, 0.5289], ["Si", 0.6671, 0.1675, 0.5287], ["Si", 0.8333, 0.5003, 0.5287], ["Si", 0.9999, 0.834, 0.5289], ["Si", 0.0001, 0.3335, 0.5287], ["C", 0.1667, 0.5, 0.5153], ["C", 0.3333, 0.8333, 0.5153], ["C", 0.1667, 1.0, 0.5153], ["C", 0.3333, 0.3333, 0.5153], ["C", 0.5, 0.6667, 0.5153], ["C", 0.5, 0.1667, 0.5153], ["C", 0.6667, 0.5, 0.5153], ["C", 0.8333, 0.8333, 0.5153], ["C", 0.6667, 1.0, 0.5153], ["C", 0.8333, 0.3333, 0.5153], ["C", 0.0, 0.6667, 0.5153], ["C", 0.0, 0.1667, 0.5153], ["Si", 0.1667, 0.5, 0.4751], ["Si", 0.3333, 0.8333, 0.4751], ["Si", 0.1667, 1.0, 0.4751], ["Si", 0.3333, 0.3333, 0.4751], ["Si", 0.5, 0.6667, 0.4751], ["Si", 0.5, 0.1667, 0.4751], ["Si", 0.6667, 0.5, 0.4751], ["Si", 0.8333, 0.8333, 0.4751], ["Si", 0.6667, 1.0, 0.4751], ["Si", 0.8333, 0.3333, 0.4751], ["Si", 0.0, 0.6667, 0.4751], ["Si", 0.0, 0.1667, 0.4751], ["C", 0.1667, 0.6667, 0.4617], ["C", 0.3333, 0.0, 0.4617], ["C", 0.1667, 0.1667, 0.4617], ["C", 0.3333, 0.5, 0.4617], ["C", 0.5, 0.8333, 0.4617], ["C", 0.5, 0.3333, 0.4617], ["C", 0.6667, 0.6667, 0.4617], ["C", 0.8333, 0.0, 0.4617], ["C", 0.6667, 0.1667, 0.4617], ["C", 0.8333, 0.5, 0.4617], ["C", 0.0, 0.8333, 0.4617], ["C", 0.0, 0.3333, 0.4617], ["Si", 0.1667, 0.6667, 0.4216], ["Si", 0.3333, 0.0, 0.4216], ["Si", 0.1667, 0.1667, 0.4216], ["Si", 0.3333, 0.5, 0.4216], ["Si", 0.5, 0.8333, 0.4216], ["Si", 0.5, 0.3333, 0.4216], ["Si", 0.6667, 0.6667, 0.4216], ["Si", 0.8333, 0.0, 0.4216], ["Si", 0.6667, 0.1667, 0.4216], ["Si", 0.8333, 0.5, 0.4216], ["Si", 0.0, 0.8333, 0.4216], ["Si", 0.0, 0.3333, 0.4216], ["C", 1.0, 0.5, 0.4083], ["C", 0.1667, 0.8333, 0.4083], ["C", 0.0, 0.0, 0.4083], ["C", 0.1667, 0.3333, 0.4083], ["C", 0.3333, 0.6667, 0.4083], ["C", 0.3333, 0.1667, 0.4083], ["C", 0.5, 0.5, 0.4083], ["C", 0.6667, 0.8333, 0.4083], ["C", 0.5, 1.0, 0.4083], ["C", 0.6667, 0.3333, 0.4083], ["C", 0.8333, 0.6667, 0.4083], ["C", 0.8333, 0.1667, 0.4083], ["Si", 1.0, 0.5, 0.3681], ["Si", 0.1667, 0.8333, 0.3681], ["Si", 0.0, 0.0, 0.3681], ["Si", 0.1667, 0.3333, 0.3681], ["Si", 0.3333, 0.6667, 0.3681], ["Si", 0.3333, 0.1667, 0.3681], ["Si", 0.5, 0.5, 0.3681], ["Si", 0.6667, 0.8333, 0.3681], ["Si", 0.5, 1.0, 0.3681], ["Si", 0.6667, 0.3333, 0.3681], ["Si", 0.8333, 0.6667, 0.3681], ["Si", 0.8333, 0.1667, 0.3681], ["C", 0.1667, 0.6667, 0.3547], ["C", 0.3333, 0.0, 0.3547], ["C", 0.1667, 0.1667, 0.3547], ["C", 0.3333, 0.5, 0.3547], ["C", 0.5, 0.8333, 0.3547], ["C", 0.5, 0.3333, 0.3547], ["C", 0.6667, 0.6667, 0.3547], ["C", 0.8333, 0.0, 0.3547], ["C", 0.6667, 0.1667, 0.3547], ["C", 0.8333, 0.5, 0.3547], ["C", 0.0, 0.8333, 0.3547], ["C", 0.0, 0.3333, 0.3547], ["H", 0.1667, 0.6667, 0.332], ["H", 0.3333, 0.0, 0.332], ["H", 0.1667, 0.1667, 0.332], ["H", 0.3333, 0.5, 0.332], ["H", 0.5, 0.8333, 0.332], ["H", 0.5, 0.3333, 0.332], ["H", 0.6667, 0.6667, 0.332], ["H", 0.8333, 0.0, 0.332], ["H", 0.6667, 0.1667, 0.332], ["H", 0.8333, 0.5, 0.332], ["H", 0.0, 0.8333, 0.332], ["H", 0.0, 0.3333, 0.332], ["Si", 0.9988, 0.5024, 0.0008], ["Si", 0.164, 0.8362, 0.0003], ["Si", 0.9994, 0.0047, 0.9991], ["Si", 0.1685, 0.3398, 0.9995], ["Si", 0.3364, 0.6752, 0.0003], ["Si", 0.3349, 0.1724, 0.9997], ["Si", 0.5025, 0.5066, 0.9994], ["Si", 0.6659, 0.8425, 0.0019], ["Si", 0.4979, 0.0024, 0.0003], ["Si", 0.6688, 0.3376, 0.9992], ["Si", 0.8312, 0.6729, 0.0003], ["Si", 0.8355, 0.1721, 0.9994], ["C", 0.1663, 0.6704, 0.0134], ["C", 0.3316, 0.0035, 0.0128], ["C", 0.1675, 0.1716, 0.0125], ["C", 0.3351, 0.5057, 0.0126], ["C", 0.4988, 0.8389, 0.0147], ["C", 0.5017, 0.3384, 0.0127], ["C", 0.6658, 0.6725, 0.0135], ["C", 0.8358, 0.0064, 0.0136], ["C", 0.6665, 0.1696, 0.0127], ["C", 0.8332, 0.5049, 0.0131], ["C", 0.9995, 0.838, 0.0131], ["C", 0.0014, 0.3373, 0.0133], ["Si", 0.1665, 0.6672, 0.0535], ["Si", 0.333, 0.0006, 0.0534], ["Si", 0.1667, 0.1676, 0.0531], ["Si", 0.3337, 0.5009, 0.0532], ["Si", 0.4996, 0.8342, 0.0541], ["Si", 0.5004, 0.3342, 0.0531], ["Si", 0.6663, 0.6673, 0.0536], ["Si", 0.8342, 0.0015, 0.0535], ["Si", 0.6666, 0.1671, 0.0531], ["Si", 0.8331, 0.5007, 0.0534], ["Si", 0.9999, 0.8342, 0.0534], ["Si", 0.0002, 0.3337, 0.0534], ["C", 0.1667, 0.5, 0.0667], ["C", 0.3333, 0.8333, 0.0667], ["C", 0.1667, 1.0, 0.0667], ["C", 0.3333, 0.3333, 0.0667], ["C", 0.5, 0.6667, 0.0667], ["C", 0.5, 0.1667, 0.0667], ["C", 0.6667, 0.5, 0.0667], ["C", 0.8333, 0.8333, 0.0667], ["C", 0.6667, 1.0, 0.0667], ["C", 0.8333, 0.3333, 0.0667], ["C", 0.0, 0.6667, 0.0667], ["C", 0.0, 0.1667, 0.0667], ["Si", 0.1667, 0.5, 0.1069], ["Si", 0.3333, 0.8333, 0.1069], ["Si", 0.1667, 1.0, 0.1069], ["Si", 0.3333, 0.3333, 0.1069], ["Si", 0.5, 0.6667, 0.1069], ["Si", 0.5, 0.1667, 0.1069], ["Si", 0.6667, 0.5, 0.1069], ["Si", 0.8333, 0.8333, 0.1069], ["Si", 0.6667, 1.0, 0.1069], ["Si", 0.8333, 0.3333, 0.1069], ["Si", 0.0, 0.6667, 0.1069], ["Si", 0.0, 0.1667, 0.1069], ["C", 0.1667, 0.6667, 0.1203], ["C", 0.3333, 0.0, 0.1203], ["C", 0.1667, 0.1667, 0.1203], ["C", 0.3333, 0.5, 0.1203], ["C", 0.5, 0.8333, 0.1203], ["C", 0.5, 0.3333, 0.1203], ["C", 0.6667, 0.6667, 0.1203], ["C", 0.8333, 0.0, 0.1203], ["C", 0.6667, 0.1667, 0.1203], ["C", 0.8333, 0.5, 0.1203], ["C", 0.0, 0.8333, 0.1203], ["C", 0.0, 0.3333, 0.1203], ["Si", 0.1667, 0.6667, 0.1604], ["Si", 0.3333, 0.0, 0.1604], ["Si", 0.1667, 0.1667, 0.1604], ["Si", 0.3333, 0.5, 0.1604], ["Si", 0.5, 0.8333, 0.1604], ["Si", 0.5, 0.3333, 0.1604], ["Si", 0.6667, 0.6667, 0.1604], ["Si", 0.8333, 0.0, 0.1604], ["Si", 0.6667, 0.1667, 0.1604], ["Si", 0.8333, 0.5, 0.1604], ["Si", 0.0, 0.8333, 0.1604], ["Si", 0.0, 0.3333, 0.1604], ["C", 1.0, 0.5, 0.1737], ["C", 0.1667, 0.8333, 0.1737], ["C", 0.0, 0.0, 0.1737], ["C", 0.1667, 0.3333, 0.1737], ["C", 0.3333, 0.6667, 0.1737], ["C", 0.3333, 0.1667, 0.1737], ["C", 0.5, 0.5, 0.1737], ["C", 0.6667, 0.8333, 0.1737], ["C", 0.5, 1.0, 0.1737], ["C", 0.6667, 0.3333, 0.1737], ["C", 0.8333, 0.6667, 0.1737], ["C", 0.8333, 0.1667, 0.1737], ["Si", 1.0, 0.5, 0.2139], ["Si", 0.1667, 0.8333, 0.2139], ["Si", 0.0, 0.0, 0.2139], ["Si", 0.1667, 0.3333, 0.2139], ["Si", 0.3333, 0.6667, 0.2139], ["Si", 0.3333, 0.1667, 0.2139], ["Si", 0.5, 0.5, 0.2139], ["Si", 0.6667, 0.8333, 0.2139], ["Si", 0.5, 1.0, 0.2139], ["Si", 0.6667, 0.3333, 0.2139], ["Si", 0.8333, 0.6667, 0.2139], ["Si", 0.8333, 0.1667, 0.2139], ["C", 0.1667, 0.6667, 0.2273], ["C", 0.3333, 0.0, 0.2273], ["C", 0.1667, 0.1667, 0.2273], ["C", 0.3333, 0.5, 0.2273], ["C", 0.5, 0.8333, 0.2273], ["C", 0.5, 0.3333, 0.2273], ["C", 0.6667, 0.6667, 0.2273], ["C", 0.8333, 0.0, 0.2273], ["C", 0.6667, 0.1667, 0.2273], ["C", 0.8333, 0.5, 0.2273], ["C", 0.0, 0.8333, 0.2273], ["C", 0.0, 0.3333, 0.2273], ["H", 0.1667, 0.6667, 0.25], ["H", 0.3333, 0.0, 0.25], ["H", 0.1667, 0.1667, 0.25], ["H", 0.3333, 0.5, 0.25], ["H", 0.5, 0.8333, 0.25], ["H", 0.5, 0.3333, 0.25], ["H", 0.6667, 0.6667, 0.25], ["H", 0.8333, 0.0, 0.25], ["H", 0.6667, 0.1667, 0.25], ["H", 0.8333, 0.5, 0.25], ["H", 0.0, 0.8333, 0.25], ["H", 0.0, 0.3333, 0.25], ["Zn", 0.8113, 0.0616, 0.7521], ["O", 0.774, 0.9683, 0.7865], ["Zr", 0.3159, 0.8498, 0.9373], ["O", 0.6593, 0.8288, 0.6166], ["O", 0.6118, 0.4339, 0.7247], ["O", 0.7276, 0.8095, 0.8349], ["Zn", 0.7012, 0.379, 0.6924], ["Zn", 0.74, 0.9233, 0.6958], ["O", 0.2869, 0.2331, 0.7235], ["Zn", 0.9884, 0.6516, 0.7055], ["O", 0.4962, 0.9148, 0.8143], ["O", 0.2989, 0.4715, 0.8796], ["O", 0.3363, 0.3429, 0.6635], ["O", 0.6333, 0.4934, 0.6682], ["Zn", 0.6634, 0.6959, 0.9474], ["Zn", 0.7928, 0.1956, 0.8817], ["O", 0.0014, 0.5024, 0.6167], ["O", 0.9776, 0.6713, 0.666], ["O", 0.9652, 0.3495, 0.9012], ["O", 0.3085, 0.9981, 0.8388], ["Zn", 0.5136, 0.1597, 0.8972], ["O", 0.7321, 0.8389, 0.9175], ["Zn", 0.9165, 0.986, 0.9273], ["Zn", 0.92, 0.9625, 0.8119], ["Zn", 0.6941, 0.3298, 0.7526], ["Zr", 0.6751, 0.6758, 0.6462], ["Zn", 0.1883, 0.8776, 0.8708], ["O", 0.083, 0.1048, 0.8321], ["O", 0.829, 0.5545, 0.8369], ["O", 0.84, 0.1779, 0.6177], ["O", 0.1762, 0.5311, 0.665], ["O", 0.0014, 0.0077, 0.6182], ["O", 0.1581, 0.8295, 0.9645], ["Zr", 0.5792, 0.796, 0.8006], ["O", 0.6417, 0.6204, 0.8786], ["O", 0.9967, 0.8531, 0.8764], ["Zn", 0.8579, 0.0351, 0.6434], ["O", 0.1522, 0.0277, 0.6709], ["O", 0.5048, 0.511, 0.6166], ["Zn", 0.024, 0.6171, 0.8281], ["Zn", 0.7824, 0.6076, 0.7965], ["O", 0.0085, 0.0138, 0.9643], ["Zn", 0.4961, 0.3358, 0.6391], ["O", 0.9167, 0.7059, 0.7382], ["O", 0.9964, 0.4985, 0.9656], ["O", 0.7597, 0.0955, 0.7169], ["Zn", 0.0973, 0.1227, 0.7008], ["O", 0.6722, 0.3404, 0.9644], ["Zn", 0.1503, 0.6793, 0.6435], ["O", 0.3316, 0.9722, 0.9042], ["Zr", 0.6676, 0.8343, 0.8758], ["Zn", 0.3693, 0.1518, 0.7556], ["O", 0.3406, 0.6787, 0.6162], ["Zn", 0.1762, 0.1769, 0.6409], ["O", 0.4674, 0.347, 0.8359], ["Zn", 0.2583, 0.5794, 0.7884], ["O", 0.9366, 0.8102, 0.7905], ["Zn", 0.6538, 0.3443, 0.8295], ["O", 0.3928, 0.5986, 0.8196], ["Zn", 0.2816, 0.1615, 0.8239], ["O", 0.5148, 0.5134, 0.9641], ["Zn", 0.0674, 0.758, 0.7674], ["O", 0.8261, 0.3442, 0.6652], ["Zn", 0.021, 0.0453, 0.8698], ["Zn", 0.8452, 0.5079, 0.6401], ["O", 0.6102, 0.6185, 0.7814], ["O", 0.5347, 0.1427, 0.7434], ["O", 0.6603, 0.853, 0.9677], ["O", 0.1854, 0.6568, 0.9205], ["Zn", 0.5165, 0.7275, 0.7338], ["O", 0.8693, 0.5301, 0.9151], ["Zn", 0.6685, 0.0135, 0.9455], ["Zn", 0.1276, 0.3265, 0.8944], ["Zr", 0.4869, 0.8473, 0.6452], ["O", 0.3371, 0.174, 0.6177], ["O", 0.8679, 0.4045, 0.7235], ["Zn", 0.4488, 0.431, 0.8708], ["Zn", 0.8334, 0.7141, 0.8556], ["O", 0.3206, 0.8457, 0.6645], ["Zn", 0.2878, 0.6596, 0.6965], ["O", 0.1316, 0.4056, 0.768], ["O", 0.6373, 0.2038, 0.8595], ["Zn", 0.1761, 0.5126, 0.947], ["O", 0.3202, 0.2555, 0.7845], ["Zn", 0.3222, 0.5044, 0.643], ["O", 0.0898, 0.1406, 0.909], ["Zn", 0.3082, 0.8938, 0.804], ["Zn", 0.9197, 0.8847, 0.7513], ["Zn", 0.032, 0.5513, 0.8914], ["O", 0.1476, 0.8279, 0.6177], ["O", 0.4283, 0.7467, 0.7682], ["O", 0.6661, 0.3397, 0.6175], ["Zn", 0.6697, 0.1773, 0.643], ["O", 0.5119, 0.3398, 0.9047], ["Zn", 0.5629, 0.0663, 0.7079], ["Zn", 0.8219, 0.3268, 0.9382], ["O", 0.3812, 0.5467, 0.716], ["Zn", 0.7008, 0.6193, 0.7428], ["O", 0.1655, 0.3371, 0.6175], ["O", 0.8284, 0.6833, 0.9655], ["O", 0.6694, 0.0022, 0.6636], ["Zn", 0.0508, 0.4758, 0.7424], ["O", 0.1509, 0.6694, 0.8606], ["O", 0.5035, 0.6799, 0.6633], ["O", 0.8275, 0.8542, 0.666], ["Zn", 0.3301, 0.0304, 0.6692], ["O", 0.6689, 0.1424, 0.9167], ["O", 0.3397, 0.1802, 0.9645], ["Zn", 0.4971, 0.003, 0.8497], ["O", 0.836, 0.176, 0.9647], ["O", 0.5277, 0.1783, 0.6761], ["O", 0.5132, 0.0083, 0.6164], ["Zn", 0.1744, 0.2564, 0.759], ["Zn", 0.9728, 0.654, 0.9467], ["O", 0.8291, 0.0393, 0.8741], ["O", 0.7222, 0.808, 0.7297], ["O", 0.4838, 0.9871, 0.9652], ["Zn", 0.0154, 0.3557, 0.6443], ["Zn", 0.8953, 0.2681, 0.6966], ["O", 0.1736, 0.3469, 0.9641], ["Zn", 0.3213, 0.6363, 0.8571], ["O", 0.821, 0.6642, 0.6167], ["O", 0.4822, 0.8303, 0.8725], ["O", 0.9992, 0.1929, 0.6728], ["Zn", 0.181, 0.1822, 0.9459], ["O", 0.1587, 0.6704, 0.7268], ["Zr", 0.4317, 0.4076, 0.7017], ["O", 0.1469, 0.6807, 0.7965], ["O", 0.4595, 0.8522, 0.7122], ["Zn", 0.3484, 0.8535, 0.7444], ["Zn", 0.0171, 0.8571, 0.6475], ["O", 0.3369, 0.6873, 0.9656], ["O", 0.0081, 0.0844, 0.7404], ["Zn", 0.7032, 0.5126, 0.9004], ["Zn", 0.5097, 0.3417, 0.9458], ["O", 0.2598, 0.9398, 0.7665], ["Zn", 0.4515, 0.4511, 0.802], ["O", 0.7145, 0.4042, 0.7898]]}, "structure_after_r2scan": {"lattice_angstrom": [[9.228, 5.328, 0.0], [-9.228, 5.328, 0.0], [0.0, 0.0, 47.086]], "sites_fractional": [["Si", 0.0012, 0.4988, 0.5817], ["Si", 0.1636, 0.8307, 0.5831], ["Si", 0.9994, 0.9988, 0.5825], ["Si", 0.1662, 0.3318, 0.5822], ["Si", 0.3334, 0.6666, 0.5812], ["Si", 0.333, 0.1637, 0.5825], ["Si", 0.4998, 0.4996, 0.5814], ["Si", 0.6653, 0.8309, 0.5817], ["Si", 0.501, 0.9997, 0.5817], ["Si", 0.6667, 0.3326, 0.5819], ["Si", 0.8321, 0.6651, 0.5815], ["Si", 0.8345, 0.1665, 0.5825], ["C", 0.1665, 0.6662, 0.5687], ["C", 0.3324, 0.9975, 0.5693], ["C", 0.1665, 0.1652, 0.5692], ["C", 0.3326, 0.4987, 0.5688], ["C", 0.5003, 0.833, 0.5683], ["C", 0.4997, 0.332, 0.5689], ["C", 0.6663, 0.6656, 0.5683], ["C", 0.8328, 0.999, 0.5693], ["C", 0.6678, 0.1669, 0.5689], ["C", 0.8337, 0.4991, 0.5689], ["C", 0.9987, 0.8326, 0.569], ["C", 0.0004, 0.332, 0.5687], ["Si", 0.1666, 0.6668, 0.5287], ["Si", 0.3329, 0.9992, 0.529], ["Si", 0.1665, 0.1662, 0.5289], ["Si", 0.3329, 0.4995, 0.5286], ["Si", 0.5, 0.8333, 0.5285], ["Si", 0.4998, 0.3329, 0.5287], ["Si", 0.6666, 0.6666, 0.5284], ["Si", 0.8333, 0.9998, 0.5289], ["Si", 0.667, 0.1668, 0.5287], ["Si", 0.8333, 0.4998, 0.5286], ["Si", 0.9998, 0.8333, 0.5288], ["Si", 0.0001, 0.333, 0.5287], ["C", 0.1667, 0.5, 0.5153], ["C", 0.3333, 0.8333, 0.5153], ["C", 0.1667, 1.0, 0.5153], ["C", 0.3333, 0.3333, 0.5153], ["C", 0.5, 0.6667, 0.5153], ["C", 0.5, 0.1667, 0.5153], ["C", 0.6667, 0.5, 0.5153], ["C", 0.8333, 0.8333, 0.5153], ["C", 0.6667, 1.0, 0.5153], ["C", 0.8333, 0.3333, 0.5153], ["C", 0.0, 0.6667, 0.5153], ["C", 0.0, 0.1667, 0.5153], ["Si", 0.1667, 0.5, 0.4751], ["Si", 0.3333, 0.8333, 0.4751], ["Si", 0.1667, 1.0, 0.4751], ["Si", 0.3333, 0.3333, 0.4751], ["Si", 0.5, 0.6667, 0.4751], ["Si", 0.5, 0.1667, 0.4751], ["Si", 0.6667, 0.5, 0.4751], ["Si", 0.8333, 0.8333, 0.4751], ["Si", 0.6667, 1.0, 0.4751], ["Si", 0.8333, 0.3333, 0.4751], ["Si", 0.0, 0.6667, 0.4751], ["Si", 0.0, 0.1667, 0.4751], ["C", 0.1667, 0.6667, 0.4617], ["C", 0.3333, 0.0, 0.4617], ["C", 0.1667, 0.1667, 0.4617], ["C", 0.3333, 0.5, 0.4617], ["C", 0.5, 0.8333, 0.4617], ["C", 0.5, 0.3333, 0.4617], ["C", 0.6667, 0.6667, 0.4617], ["C", 0.8333, 0.0, 0.4617], ["C", 0.6667, 0.1667, 0.4617], ["C", 0.8333, 0.5, 0.4617], ["C", 0.0, 0.8333, 0.4617], ["C", 0.0, 0.3333, 0.4617], ["Si", 0.1667, 0.6667, 0.4216], ["Si", 0.3333, 0.0, 0.4216], ["Si", 0.1667, 0.1667, 0.4216], ["Si", 0.3333, 0.5, 0.4216], ["Si", 0.5, 0.8333, 0.4216], ["Si", 0.5, 0.3333, 0.4216], ["Si", 0.6667, 0.6667, 0.4216], ["Si", 0.8333, 0.0, 0.4216], ["Si", 0.6667, 0.1667, 0.4216], ["Si", 0.8333, 0.5, 0.4216], ["Si", 0.0, 0.8333, 0.4216], ["Si", 0.0, 0.3333, 0.4216], ["C", 1.0, 0.5, 0.4083], ["C", 0.1667, 0.8333, 0.4083], ["C", 0.0, 0.0, 0.4083], ["C", 0.1667, 0.3333, 0.4083], ["C", 0.3333, 0.6667, 0.4083], ["C", 0.3333, 0.1667, 0.4083], ["C", 0.5, 0.5, 0.4083], ["C", 0.6667, 0.8333, 0.4083], ["C", 0.5, 1.0, 0.4083], ["C", 0.6667, 0.3333, 0.4083], ["C", 0.8333, 0.6667, 0.4083], ["C", 0.8333, 0.1667, 0.4083], ["Si", 1.0, 0.5, 0.3681], ["Si", 0.1667, 0.8333, 0.3681], ["Si", 0.0, 0.0, 0.3681], ["Si", 0.1667, 0.3333, 0.3681], ["Si", 0.3333, 0.6667, 0.3681], ["Si", 0.3333, 0.1667, 0.3681], ["Si", 0.5, 0.5, 0.3681], ["Si", 0.6667, 0.8333, 0.3681], ["Si", 0.5, 1.0, 0.3681], ["Si", 0.6667, 0.3333, 0.3681], ["Si", 0.8333, 0.6667, 0.3681], ["Si", 0.8333, 0.1667, 0.3681], ["C", 0.1667, 0.6667, 0.3547], ["C", 0.3333, 0.0, 0.3547], ["C", 0.1667, 0.1667, 0.3547], ["C", 0.3333, 0.5, 0.3547], ["C", 0.5, 0.8333, 0.3547], ["C", 0.5, 0.3333, 0.3547], ["C", 0.6667, 0.6667, 0.3547], ["C", 0.8333, 0.0, 0.3547], ["C", 0.6667, 0.1667, 0.3547], ["C", 0.8333, 0.5, 0.3547], ["C", 0.0, 0.8333, 0.3547], ["C", 0.0, 0.3333, 0.3547], ["H", 0.1667, 0.6667, 0.332], ["H", 0.3333, 0.0, 0.332], ["H", 0.1667, 0.1667, 0.332], ["H", 0.3333, 0.5, 0.332], ["H", 0.5, 0.8333, 0.332], ["H", 0.5, 0.3333, 0.332], ["H", 0.6667, 0.6667, 0.332], ["H", 0.8333, 0.0, 0.332], ["H", 0.6667, 0.1667, 0.332], ["H", 0.8333, 0.5, 0.332], ["H", 0.0, 0.8333, 0.332], ["H", 0.0, 0.3333, 0.332], ["Si", 0.9988, 0.498, 0.0011], ["Si", 0.1632, 0.832, 0.0002], ["Si", 0.998, 0.9998, 0.9993], ["Si", 0.1674, 0.3347, 0.9997], ["Si", 0.3361, 0.6705, 0.0004], ["Si", 0.3335, 0.1674, 0.9997], ["Si", 0.5007, 0.5003, 0.9992], ["Si", 0.6659, 0.8375, 0.0012], ["Si", 0.4973, 0.9983, 0.0003], ["Si", 0.6678, 0.3331, 0.9993], ["Si", 0.8322, 0.6677, 0.0001], ["Si", 0.8352, 0.1686, 0.9999], ["C", 0.1663, 0.667, 0.0133], ["C", 0.331, 0.9995, 0.0127], ["C", 0.1663, 0.167, 0.0126], ["C", 0.3344, 0.5015, 0.0126], ["C", 0.4995, 0.835, 0.0143], ["C", 0.5006, 0.3337, 0.0128], ["C", 0.6656, 0.668, 0.013], ["C", 0.8343, 0.0019, 0.0135], ["C", 0.6658, 0.1659, 0.0129], ["C", 0.8329, 0.5006, 0.0132], ["C", 0.999, 0.834, 0.0131], ["C", 0.0013, 0.3335, 0.0136], ["Si", 0.1666, 0.6667, 0.0535], ["Si", 0.3328, 0.9998, 0.0533], ["Si", 0.1664, 0.1667, 0.0531], ["Si", 0.3336, 0.5002, 0.0531], ["Si", 0.4998, 0.8336, 0.0539], ["Si", 0.5001, 0.3334, 0.0531], ["Si", 0.6663, 0.6666, 0.0533], ["Si", 0.8337, 0.0005, 0.0534], ["Si", 0.6663, 0.1663, 0.0532], ["Si", 0.833, 0.5, 0.0534], ["Si", 0.9998, 0.8334, 0.0533], ["Si", 0.0003, 0.3331, 0.0535], ["C", 0.1667, 0.5, 0.0667], ["C", 0.3333, 0.8333, 0.0667], ["C", 0.1667, 1.0, 0.0667], ["C", 0.3333, 0.3333, 0.0667], ["C", 0.5, 0.6667, 0.0667], ["C", 0.5, 0.1667, 0.0667], ["C", 0.6667, 0.5, 0.0667], ["C", 0.8333, 0.8333, 0.0667], ["C", 0.6667, 1.0, 0.0667], ["C", 0.8333, 0.3333, 0.0667], ["C", 0.0, 0.6667, 0.0667], ["C", 0.0, 0.1667, 0.0667], ["Si", 0.1667, 0.5, 0.1069], ["Si", 0.3333, 0.8333, 0.1069], ["Si", 0.1667, 1.0, 0.1069], ["Si", 0.3333, 0.3333, 0.1069], ["Si", 0.5, 0.6667, 0.1069], ["Si", 0.5, 0.1667, 0.1069], ["Si", 0.6667, 0.5, 0.1069], ["Si", 0.8333, 0.8333, 0.1069], ["Si", 0.6667, 1.0, 0.1069], ["Si", 0.8333, 0.3333, 0.1069], ["Si", 0.0, 0.6667, 0.1069], ["Si", 0.0, 0.1667, 0.1069], ["C", 0.1667, 0.6667, 0.1203], ["C", 0.3333, 0.0, 0.1203], ["C", 0.1667, 0.1667, 0.1203], ["C", 0.3333, 0.5, 0.1203], ["C", 0.5, 0.8333, 0.1203], ["C", 0.5, 0.3333, 0.1203], ["C", 0.6667, 0.6667, 0.1203], ["C", 0.8333, 0.0, 0.1203], ["C", 0.6667, 0.1667, 0.1203], ["C", 0.8333, 0.5, 0.1203], ["C", 0.0, 0.8333, 0.1203], ["C", 0.0, 0.3333, 0.1203], ["Si", 0.1667, 0.6667, 0.1604], ["Si", 0.3333, 0.0, 0.1604], ["Si", 0.1667, 0.1667, 0.1604], ["Si", 0.3333, 0.5, 0.1604], ["Si", 0.5, 0.8333, 0.1604], ["Si", 0.5, 0.3333, 0.1604], ["Si", 0.6667, 0.6667, 0.1604], ["Si", 0.8333, 0.0, 0.1604], ["Si", 0.6667, 0.1667, 0.1604], ["Si", 0.8333, 0.5, 0.1604], ["Si", 0.0, 0.8333, 0.1604], ["Si", 0.0, 0.3333, 0.1604], ["C", 1.0, 0.5, 0.1737], ["C", 0.1667, 0.8333, 0.1737], ["C", 0.0, 0.0, 0.1737], ["C", 0.1667, 0.3333, 0.1737], ["C", 0.3333, 0.6667, 0.1737], ["C", 0.3333, 0.1667, 0.1737], ["C", 0.5, 0.5, 0.1737], ["C", 0.6667, 0.8333, 0.1737], ["C", 0.5, 1.0, 0.1737], ["C", 0.6667, 0.3333, 0.1737], ["C", 0.8333, 0.6667, 0.1737], ["C", 0.8333, 0.1667, 0.1737], ["Si", 1.0, 0.5, 0.2139], ["Si", 0.1667, 0.8333, 0.2139], ["Si", 0.0, 0.0, 0.2139], ["Si", 0.1667, 0.3333, 0.2139], ["Si", 0.3333, 0.6667, 0.2139], ["Si", 0.3333, 0.1667, 0.2139], ["Si", 0.5, 0.5, 0.2139], ["Si", 0.6667, 0.8333, 0.2139], ["Si", 0.5, 1.0, 0.2139], ["Si", 0.6667, 0.3333, 0.2139], ["Si", 0.8333, 0.6667, 0.2139], ["Si", 0.8333, 0.1667, 0.2139], ["C", 0.1667, 0.6667, 0.2273], ["C", 0.3333, 0.0, 0.2273], ["C", 0.1667, 0.1667, 0.2273], ["C", 0.3333, 0.5, 0.2273], ["C", 0.5, 0.8333, 0.2273], ["C", 0.5, 0.3333, 0.2273], ["C", 0.6667, 0.6667, 0.2273], ["C", 0.8333, 0.0, 0.2273], ["C", 0.6667, 0.1667, 0.2273], ["C", 0.8333, 0.5, 0.2273], ["C", 0.0, 0.8333, 0.2273], ["C", 0.0, 0.3333, 0.2273], ["H", 0.1667, 0.6667, 0.25], ["H", 0.3333, 0.0, 0.25], ["H", 0.1667, 0.1667, 0.25], ["H", 0.3333, 0.5, 0.25], ["H", 0.5, 0.8333, 0.25], ["H", 0.5, 0.3333, 0.25], ["H", 0.6667, 0.6667, 0.25], ["H", 0.8333, 0.0, 0.25], ["H", 0.6667, 0.1667, 0.25], ["H", 0.8333, 0.5, 0.25], ["H", 0.0, 0.8333, 0.25], ["H", 0.0, 0.3333, 0.25], ["Zn", 0.8163, 0.0229, 0.7512], ["O", 0.7891, 0.9255, 0.7849], ["Zr", 0.3141, 0.8365, 0.9382], ["O", 0.6598, 0.8221, 0.6168], ["O", 0.6103, 0.3963, 0.7246], ["O", 0.7403, 0.777, 0.8341], ["Zn", 0.7055, 0.359, 0.692], ["Zn", 0.7462, 0.8957, 0.6957], ["O", 0.288, 0.1983, 0.7226], ["Zn", 0.0005, 0.6368, 0.7034], ["O", 0.5095, 0.8815, 0.8123], ["O", 0.3101, 0.4413, 0.8784], ["O", 0.3378, 0.3276, 0.663], ["O", 0.6345, 0.4788, 0.6685], ["Zn", 0.6608, 0.6781, 0.948], ["Zn", 0.8011, 0.1654, 0.8817], ["O", 0.002, 0.496, 0.6166], ["O", 0.9779, 0.6582, 0.665], ["O", 0.9775, 0.3264, 0.8966], ["O", 0.3188, 0.9615, 0.8376], ["Zn", 0.5206, 0.1354, 0.8959], ["O", 0.7423, 0.7999, 0.9161], ["Zn", 0.9171, 0.9563, 0.9275], ["Zn", 0.9332, 0.9194, 0.8117], ["Zn", 0.6896, 0.2825, 0.7517], ["Zr", 0.6712, 0.659, 0.646], ["Zn", 0.1994, 0.8451, 0.8698], ["O", 0.0918, 0.0664, 0.8322], ["O", 0.8394, 0.5146, 0.8361], ["O", 0.8394, 0.1699, 0.6176], ["O", 0.1776, 0.519, 0.6649], ["O", 0.9999, 0.0004, 0.6178], ["O", 0.1567, 0.8229, 0.9643], ["Zr", 0.5915, 0.7583, 0.7998], ["O", 0.6506, 0.5863, 0.8761], ["O", 0.0057, 0.8167, 0.8754], ["Zn", 0.8528, 0.0206, 0.6424], ["O", 0.1512, 0.0105, 0.6694], ["O", 0.504, 0.5033, 0.6165], ["Zn", 0.0344, 0.582, 0.8262], ["Zn", 0.7934, 0.565, 0.7951], ["O", 0.0046, 0.0055, 0.9646], ["Zn", 0.4949, 0.3254, 0.6379], ["O", 0.9209, 0.6729, 0.7372], ["O", 0.9967, 0.4904, 0.966], ["O", 0.7605, 0.0598, 0.7169], ["Zn", 0.0939, 0.0925, 0.7002], ["O", 0.6697, 0.3324, 0.9645], ["Zn", 0.1539, 0.6698, 0.6428], ["O", 0.3414, 0.9484, 0.9028], ["Zr", 0.6765, 0.7993, 0.875], ["Zn", 0.3659, 0.1149, 0.7534], ["O", 0.3387, 0.671, 0.6161], ["Zn", 0.1722, 0.165, 0.6406], ["O", 0.4742, 0.3086, 0.8349], ["Zn", 0.2729, 0.5467, 0.7855], ["O", 0.9496, 0.7667, 0.7905], ["Zn", 0.6609, 0.3054, 0.8289], ["O", 0.4033, 0.5637, 0.8179], ["Zn", 0.2896, 0.1231, 0.8228], ["O", 0.5102, 0.5002, 0.9639], ["Zn", 0.0866, 0.7197, 0.7631], ["O", 0.829, 0.3289, 0.665], ["Zn", 0.0264, 0.0095, 0.8701], ["Zn", 0.8443, 0.4957, 0.6397], ["O", 0.6209, 0.58, 0.7811], ["O", 0.5285, 0.0939, 0.7411], ["O", 0.6627, 0.8441, 0.9665], ["O", 0.1803, 0.6436, 0.9206], ["Zn", 0.5213, 0.6942, 0.7312], ["O", 0.8731, 0.5012, 0.9152], ["Zn", 0.6703, 0.0079, 0.947], ["Zn", 0.1352, 0.2969, 0.892], ["Zr", 0.4863, 0.8356, 0.6448], ["O", 0.3348, 0.1648, 0.6173], ["O", 0.8595, 0.3567, 0.7246], ["Zn", 0.4572, 0.3979, 0.8691], ["Zn", 0.8437, 0.6764, 0.854], ["O", 0.3222, 0.8346, 0.6646], ["Zn", 0.2867, 0.6345, 0.6977], ["O", 0.1391, 0.3724, 0.7663], ["O", 0.642, 0.167, 0.859], ["Zn", 0.1744, 0.5022, 0.9473], ["O", 0.3241, 0.2188, 0.7835], ["Zn", 0.3226, 0.4917, 0.6431], ["O", 0.0914, 0.1116, 0.9087], ["Zn", 0.3131, 0.851, 0.8039], ["Zn", 0.9236, 0.8466, 0.7527], ["Zn", 0.0381, 0.5273, 0.8904], ["O", 0.1492, 0.8209, 0.6174], ["O", 0.446, 0.7189, 0.7668], ["O", 0.6668, 0.3338, 0.6174], ["Zn", 0.6697, 0.1675, 0.6415], ["O", 0.5153, 0.3132, 0.9045], ["Zn", 0.5683, 0.0353, 0.7026], ["Zn", 0.8176, 0.3148, 0.9393], ["O", 0.3796, 0.5128, 0.7152], ["Zn", 0.7066, 0.584, 0.7416], ["O", 0.1653, 0.3304, 0.6175], ["O", 0.831, 0.6728, 0.9652], ["O", 0.6675, 0.9912, 0.6641], ["Zn", 0.0456, 0.4363, 0.742], ["O", 0.1611, 0.6379, 0.859], ["O", 0.5027, 0.6679, 0.6629], ["O", 0.8271, 0.8391, 0.6649], ["Zn", 0.3309, 0.019, 0.6665], ["O", 0.6797, 0.1301, 0.9166], ["O", 0.3359, 0.1717, 0.9646], ["Zn", 0.5086, 0.9677, 0.848], ["O", 0.8369, 0.1722, 0.9653], ["O", 0.5285, 0.1627, 0.6755], ["O", 0.5125, 0.0003, 0.6165], ["Zn", 0.1767, 0.2199, 0.7582], ["Zn", 0.9712, 0.6396, 0.9458], ["O", 0.835, 0.0058, 0.8739], ["O", 0.7263, 0.7712, 0.7287], ["O", 0.4834, 0.981, 0.9651], ["Zn", 0.0153, 0.3461, 0.6439], ["Zn", 0.8902, 0.2361, 0.6957], ["O", 0.1722, 0.3382, 0.9643], ["Zn", 0.3296, 0.6024, 0.8553], ["O", 0.8217, 0.658, 0.6167], ["O", 0.4919, 0.7952, 0.8704], ["O", 0.0007, 0.1731, 0.6723], ["Zn", 0.175, 0.1718, 0.9463], ["O", 0.1484, 0.6306, 0.7268], ["Zr", 0.4316, 0.3751, 0.7012], ["O", 0.1578, 0.6426, 0.7948], ["O", 0.4619, 0.8212, 0.7114], ["Zn", 0.4074, 0.8686, 0.7475], ["Zn", 0.0146, 0.8435, 0.6456], ["O", 0.3372, 0.6799, 0.9655], ["O", 0.0113, 0.0455, 0.7397], ["Zn", 0.7077, 0.4839, 0.9001], ["Zn", 0.5052, 0.3272, 0.9454], ["O", 0.2697, 0.907, 0.7667], ["Zn", 0.4595, 0.4122, 0.8008], ["O", 0.7153, 0.3589, 0.789]]}, "definitions": "The barrier for holes is the channel's valence edge less the insulator's, and that for electrons is the insulator's conduction edge less the channel's. By our own rule, the glass's valence edge passes over one filled level for every 20 anions, which in oxides usually puts it 0.2 to 0.7 eV under the highest, and with nitrogen can put it further. Its conduction edge passes over up to as many empty levels that are spread over fewer than ten atoms.", "run_times": ["r²SCAN and HSE06 on the channel's crystal (8 atoms): 8 s on 16 vCPUs (Intel Xeon).", "melt, quench and vibrations of the glass with PET-MAD, 6 runs (134 atoms): 2,871 to 3,085 s each on 4 vCPUs (AMD EPYC).", "r²SCAN relaxation of the glass in the DFT code, 6 runs (134 atoms): 192 to 820 s each on 16 vCPUs (AMD EPYC, Intel Xeon).", "levels of the glass in the DFT code, once with HSE06 and twice with dielectric-dependent PBE0, 6 runs (134 atoms): 472 to 1,155 s each on 16 vCPUs (AMD EPYC, Intel Xeon).", "melt and quench of the insulator on the channel with PET-MAD, 10 runs (306 atoms): 1,119 to 6,105 s each on 16 vCPUs (AMD EPYC, Intel Xeon).", "r²SCAN relaxation of the stack in the DFT code, 10 runs (402 atoms): 207 to 806 s each on 16 vCPUs (AMD EPYC, Intel Xeon)."]}